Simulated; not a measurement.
{"formula": "AgMgUS4", "space_group": "Imma", "property": "effective masses", "method": {"name": "r²SCAN without spin–orbit coupling or phonons, as the bare bands' conductivity masses, averaged over each edge's carriers at 300 K", "program": "The DFT code and BoltzTraP2 26.3.1"}, "notes": ["A carrier's mass is the harmonic mean over directions.", "The distance to the next band is the least at one k-point, among the states within 0.1 eV of the edge.", "The moments are held in their order, which a real crystal may have lost at 300 K. Another order, even of nearly the same energy, can halve or double a heavy mass.", "In reality an actinide's 5f bands are much changed by spin–orbit coupling and by correlation, which are left out, so the figures for any edge that is made of them are only a rough guide.", "The remaining notes are on the crystal's structure and ground state.", "A partly filled 5f shell has several states in r²SCAN, and a calculation can end in one that is up to 0.1 eV per atom above the lowest, with another gap and another ranking of the magnetic orders.", "The ground state's moments on uranium are the spins alone, without the orbital moments that spin–orbit coupling brings. The real moments on uranium, and their order, may be quite different, or they may vanish.", "r²SCAN puts the filled 5f levels of uranium too high and the empty ones too low, so the real gap may be much wider than r²SCAN's.", "With spin–orbit coupling a gap in r²SCAN is usually too narrow, so it needn't be nearer the real one than the gap without.", "r²SCAN can choose the wrong magnetic order, or give one to a crystal that really has none."], "caution": "Some of these results are doubtful; see the notes after them.", "structure": {"cell": {"a": 7.583, "b": 8.106, "c": 10.456}, "sites": [["Ag", "4e", 0, 0.25, 0.6588], ["Mg", "4c", 0.25, 0.25, 0.25], ["U", "4a", 0, 0, 0], ["S", "8h", 0, 0.0333, 0.2453], ["S", "8i", 0.2292, 0.25, 0.9971]], "relaxed_in": "r²SCAN", "starting_structure": "a calculated one from the Alexandria database"}, "values": {"electron_mass_mₑ": 5.3, "electron_masses_by_direction_mₑ": {"along c": 3.2, "along a": 4.1, "along b": 49}, "electron_density_of_states_mass_mₑ": 4.6, "effective_density_of_conduction_states_at_300_K_per_cm3": 2.5e+20, "distance_to_the_next_conduction_band_of_its_spin_eV": 0.02, "hole_mass_mₑ": 2.5, "hole_masses_by_direction_mₑ": {"along c": 1.3, "along a": 4.5, "along b": 4.6}, "hole_density_of_states_mass_mₑ": 4.4, "effective_density_of_valence_states_at_300_K_per_cm3": 2.3e+20, "distance_to_the_next_valence_band_of_its_spin_eV": 0.0}, "ground_state": {"method": "r²SCAN", "program": "dft", "energy_above_hull_meV_per_atom": 5, "magnetic_order": "antiferromagnetic"}, "notes_on_the_results": {"notes": ["The gap of these bands, 0.97 eV, is well under HSE06's, 1.87, so their edges may be other states than the real ones, or have other shapes.", "The magnetic cell is twice as large as the crystal's primitive cell. That folds the bands, so the next band can be the same one, brought from another wavevector.", "The remaining notes are on the crystal's structure and ground state.", "The ground state's band edges weren't searched for again with spin–orbit coupling, so its gap with that may be too wide."], "on_the_method": {"known_error": "We have no test on magnets or on bands as narrow as its electrons', whose masses depend strongly on the functional, and whose real carriers often hop as small polarons."}}, "run_times": {"this_property": ["r²SCAN single point with band energies, 9 runs (28 atoms, 64 k-points, spin-polarised): from 33 s (bands at 1 k-point) to 3.5 min (bands at 160 k-points) on 16 vCPUs, summing to 16 min.", "BoltzTraP2, band interpolation and Boltzmann transport (28 atoms, 20 bands, 423 irreducible k-points): 12 s on 4 vCPUs (Intel Xeon).", "Together these used 4.2 vCPU-hours."]}}